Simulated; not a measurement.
{"film": "Rh", "face": "Rh(111)", "precursor": "Rh(MeCp)(chd)", "co_reactants": ["O3", "H2"], "abbreviations": {"MeCpH": "1-methylcyclopentadiene, C6H8", "MeCp": "methylcyclopentadienyl, C6H7", "chd": "1,3-cyclohexadiene, C6H8", "C6H6": "benzene, C6H6"}, "about": "A calculated cycle of thermal atomic layer deposition (ALD), in growth on one face of the film itself, so it says nothing of nucleation on another material. Its values are calculated, and use a measurement only where they say so. The precursor and the process may never have been tried, and volatility wasn't calculated. * marks an adsorbed species, (g) a gas and (s) a solid. Formulas show which atoms are joined, and no multiple bonds.", "caveat": "In rev-vdW-DF2's tests of this slab with Cl, CO and an adatom, a finer k-mesh than the energies' moved an energy of adsorption by up to 0.01 eV (0.6%), a wider cell (where the site was the same) by 0.04 eV (2.1%), and more held layers by 0.06 eV (3.0%), where the percentages are of those energies' mean size. The clean slab has no moment in rev-vdW-DF2, but r²SCAN+rVV10 has a magnetic state that is 3 meV an atom lower, which isn't used.", "series": ["Thermal ALD on Rh(111) with O3 and then H2, in which the metal's precursor changes", "Thermal ALD on Rh(111) from Rh(MeCp)(chd), in which the co-reactant changes", "Thermal ALD from Rh(MeCp)(chd) and O3 and then H2, in which the film or its face changes"], "conditions": "Rh(MeCp)(chd) at 10 Pa for 2 s, then O3 at 100 Pa for 10 s, then H2 at 100 Pa for 10 s, each followed by 5 s in vacuum.", "method": {"slab": "The slab was cut from the crystal at rev-vdW-DF2's lattice (a = 3.811 Å), and is 6.6 Å thick, with its lowest 50% of atoms held.", "dft": "Plane-wave PAW DFT in our DFT code. Each adsorbed fragment and each step was calculated alone on a slab about 11 to 14 Å wide. Learned potentials proposed poses and paths, and rev-vdW-DF2 gave the structures and the adsorbates' harmonic vibrations. r²SCAN+rVV10, optB88-vdW and RPBE are single points on those. optB88-vdW is close kin to rev-vdW-DF2, so their agreement shows little. RPBE has no dispersion, and can leave a molecule unbound on those structures, which acts as a false barrier to its landing, so its kinetics means little for bulky precursors. r²SCAN+rVV10 would make this slab a magnet, so for states with a moment it ran without spin, and rev-vdW-DF2's change with spin was added. ", "network": "The steps were listed by rule: the loss of each ligand, the scissions of small fragments, chosen transfers of H and of ligands, and the ways to volatile products. A step outside that list may be faster. A metal complex or silane that any of our cycles doses is taken only in the pose in which it lands, even where a step makes it on the face. Some have a form that is lower by 0.2 to about 2 eV, so such a step can be far too slow. A larger ligand breaks down only by the one or two routes that a rough search with the learned potential PET-MAD found easiest, and takes H in one order. That choice matters: for one Ru precursor, adding other cycles' carbon fragments cut the growth 7 to 600 times, and the precursor's own deposition thousands of times.", "rates": "Harmonic transition-state theory, on the adsorbates' own modes less a saddle's lowest, with those under 50 cm⁻¹ raised to that, and ideal gases with their full entropy. There's no tunnelling, and equivalent paths count once. Diffusion and a molecule's landing in its adsorbed state are assumed to have no barrier. An atom joins or leaves a solid, with no barrier, as a bare adatom. On a flat face a lone one usually lies well above the solid, so the last ligand may leave more easily at a real step or island. A metal atom can also do so with one of the face's O, as at a kink, and in a further run with one halogen. Either can give etching, which may or may not be real. Where DFT's layers of a compound film's own elements, or of Al or Zn, gather into islands, atoms also pass straight between those and the solids, which can speed etching as well as growth, though a step's values are a lone adatom's. Other atoms first have to leave theirs.", "simulation": "Our own mean-field rate equations, with 15 sites a nm² and nothing fitted to measurements, ran from the clean face for up to 100 cycles. Residues can go on building up for thousands, so even a growth that isn't marked as still changing may later fall, or stop. By-products never return, one with a metal, Si or B but no C or H leaves no faster than its vapour pressure in that functional allows (where it isn't also a reactant, and the calculated solids and 100 Pa of O2 can make it up; RPBE's is often many powers of ten above the others', and can give false etching), and the face keeps its structure. In a cycle, residues stay on top and block the face, and a solid that their chemical potentials favour is only noted. The precursor was also run by itself, on the steps that all its cycles on this face share, and once more with its metal's carbides, nitrides, oxides and phosphides free to grow and one atomic layer of the film within reach. Any carbon of its own can also become graphite, with no barrier, in a third such run, and in no other. In those three its own O, and its N except on a nitride, are crowded as its other fragments are. No other solid has a surface of its own, so the model can miss the growth of an oxide that ends a real window. The cycles ended sooner only where they repeated exactly, or were very slow to integrate. Any others are marked as still changing if their deposit varied by over 5% plus 0.005 atoms a nm² in the last 30, unless they swing. A swing's mean can depend on the time steps. Bare foreign adatoms that are under 1e-20 a site name no solid, unless the face also holds islands of them, or bare carbon chains.", "crowding": "A fragment's binding weakens as in DFT's layers of it, or of one with the same two or more atoms other than H, and steeply beyond the densest, which a small cell can make too sharp for a large ligand. Any other, and NH3, is raised by the layer's spreading pressure times its van der Waals footprint, and if it's volatile by at most its binding. Any attraction in DFT's layers is left out, unless single atoms gather into islands. A gas with a calculated vapour pressure counts as volatile above 1e-4 Pa, a sharp switch that can itself start or stop the growth. Only this cycle's own layers lend their curves, so another cycle on this face may crowd the same fragment differently. A molecule that may lie on top of the layer takes almost no room, so one that evaporates slowly can pile up past a layer. A metal complex's saddle is raised as its reactants are, and any other by the mean of its two sides. There are no hydrogen bonds between unlike species, so NH3 and H2O are hindered too much. In 5678 of our rev-vdW-DF2 calculations of a fragment or a saddle in a layer of another, made after this rule was chosen, the mean rise was 0.52 eV, and 0.80 eV by this rule, whose mean error was 0.50 eV (77% of the rises' mean size). 40% of those layers were of O, CO, Cl or F, and 75% on pure metals. A full layer can jam, since a step's products need their whole size in it, which can give a false lack of growth. Growth can be very sensitive to those sizes: making one residue 7% smaller cut one cycle's a hundredfold, and giving fragments that differ only in H their own sizes, in place of one, moved some onsets by over 200 K, in several functionals alike. The model also assumes that H crowds only H, that bare metal atoms crowd only each other, that a co-reactant's own O, N, halogen, Si, B, Al or Zn species crowd only each other (but for O beside a halide or oxide precursor), and that all the rest crowd each other. In DFT's layers those groups do crowd each other. The assumption stands in for a real layer's defects and for reactions on top of it, so the groups' amounts can add up to more than a real face holds. One further run has a single group. Where a layer was calculated in two cells, and its lone fragment binds more strongly in the wider one than in the narrower, that gain is left out, as is any smaller repulsion."}, "checks_against_measurements": ["This model missed our pass mark against published processes (70% of each outcome right, and temperatures within 50 K, better than guessing their median and 75% in order). So did an earlier version, whose cases guided its changes. It ran at its own doses, on flat faces, and is fitted to no case, but wasn't built blind to any. Growth counted, self-limited or not, at any temperature that the paper tried, unless one foreign solid stayed favoured. The figures are rev-vdW-DF2's. Its new cases are too few for a pass. Of 6 processes that grew the metal, it grew it in 3, but all of those are just old cases with one more dose. In 6 that grew an oxide or a nitride, it grew no metal, but nothing else either. For 7 precursors, its temperatures of decomposition were a mean 219 K from the published ones (42% of the absolute temperature; +162 K with its sign), or 120 K (23%; +40 K) if their carbon can become graphite, against 85 K for guessing their median. Many of the published ones are only upper bounds, and one is disputed. On the old cases, which are no test of the changes, it grew the metal in 19 of the 24 that did (RPBE in 4, and rev-vdW-DF2 in 2 if every adsorbate crowds every other), and wrongly in 3 of the 11 that didn't. It was off by 78 K (16%; +58 K) in 18 lowest reported temperatures of growth, against 47 K for guessing, and by 267 K (50%; +255 K) in 8 of decomposition, or 126 K (24%; +37 K) with graphite, against 86 K. Temperatures outside 50 to 650 °C count as those ends, and without graphite 9 of the 15 precursors didn't decompose below 650 °C. Most of the processes that grew the metal burn the ligands of Ru, Rh or Ir, and none confirms the model's growth from a chloride, or of a silicide or an aluminide.", "Against the tabulated enthalpies of 26 whole reactions of 12 precursors (halides, carbonyls and RuO₄), for each molecule of precursor, the mean absolute error was 1.57 eV (47% of the mean size) in rev-vdW-DF2, 1.59 (47%) in r²SCAN+rVV10, 1.94 (57%) in optB88-vdW and 1.76 (52%) in RPBE. Every one was too far uphill in every method, so the methods' spread doesn't show this error. VASP repeated three of them in all but RPBE, and was a further 0.05 to 0.36 eV uphill (2% to 13% of the error). In rev-vdW-DF2, 93 differences between them of over 0.3 eV (5.1 on average) were 15% off, and 95% had the right sign. So rev-vdW-DF2 missed our pass mark (0.5 eV and 15%). For 3 that burn two precursors' ligands, the mean absolute error was 5.53 eV (8.9% of the mean size) in rev-vdW-DF2, 4.46 (7.1%) in r²SCAN+rVV10, 5.67 (9.1%) in optB88-vdW and 4.88 (7.8%) in RPBE. So rev-vdW-DF2 missed our pass mark (the same).", "Against 15 barriers of small molecules on Ru, Rh, Ir and NiAl, derived from measurements (three are those of functionals that match molecular beams, one of them RPBE), the mean absolute error was 0.41 eV (46% of the mean size) in rev-vdW-DF2, 0.50 (55%) in r²SCAN+rVV10, 0.35 (39%) in optB88-vdW and 0.16 (18%) in RPBE. On average rev-vdW-DF2 put the 7 from the gas 0.56 eV (77%) too low, the 5 splittings on the surface 0.29 eV (31%) too low and the 3 recombinations 0.28 eV (22%) too high. In rev-vdW-DF2, 29 differences between them of over 0.2 eV (0.87 on average) were 58% off, and 86% had the right sign. So rev-vdW-DF2 missed our pass mark (0.2 eV and 25%, with differences under 50% off and 85% right in sign). RPBE met it. Trends between faces are barely tested. No measured case had a halogen, a precursor or a large ligand, or was on Mo or a silicide.", "Against 9 binding energies of H, O and small molecules on Ru, Rh and Ir, derived from measurements, the mean absolute error was 0.33 eV (29% of the mean size) in rev-vdW-DF2, 0.49 (43%) in r²SCAN+rVV10, 0.33 (29%) in optB88-vdW and 0.29 (25%) in RPBE. In rev-vdW-DF2, all of them were too strong. RPBE's error is mostly that of NH₃ and two alkanes, which it binds too weakly or not at all. In rev-vdW-DF2, 7 differences between them of over 0.2 eV (0.61 on average) were 25% off, and 100% had the right sign. So rev-vdW-DF2 missed our pass mark (0.2 eV and 25%, with differences under 50% off and 85% right in sign). Trends between faces are barely tested. No measured case had a halogen, a precursor or a large ligand, or was on Mo or a compound."], "this_network": {"fragments": 112, "steps": {"with a saddle": 189, "with no saddle on their lowest proposed path": 1, "with an estimated top": 4, "dropped, since a fragment of theirs falls apart by itself": 1, "left out for want of a value": 1}, "layers": 12, "left_out": ["CH2* + O* → CH* + OH*"]}, "how_steps_are_given": "Each functional's list is the reaction energy and the barrier (electronic, in eV), and log10 of the rate constant per second at 200, 300 and 400 °C. All are for the bare face, and count from reactants that lie apart, so crowding changes them. A rate is the constant times each reactant's coverage, and a landing's is for one site at its dose's pressure. The bonds and the prefactor are rev-vdW-DF2's, and the prefactor goes with the electronic barrier at 300 °C. The lists of fastest steps rank only scissions, chosen transfers and desorption, and not additions or most other reverse steps, which may be faster.", "cycle": {"simulation": "rev-vdW-DF2's at 250 °C", "outcome": "self-limited growth", "its last cycle's balance for each Rh atom, to two figures, without traces but with side reactions, which an endless supply of gas can make huge": "Rh(MeCp)(chd)(g) + 5.9e+06 O3(g) + 2.6 H2(g) → Rh(s) + 0.88 C6H6(g) + 6.3 CO2(g) + 0.39 CO(g) + 8.9e+06 O2(g) + 7.4 H2O(g)", "route": "One closed route along that cycle's net flows, for one unit of Rh. Others run beside it, so its net reaction needn't be the balance. On balance this route takes up no H2.", "net": {"reaction": "Rh(MeCp)(chd)(g) + 33/2 O3(g) → Rh(s) + C6H6(g) + 6 CO2(g) + 33/2 O2(g) + 9/2 H2O(g)", "electronic energy, and free energy at 200, 300 and 400 °C with each gas at 1 bar, in eV": {"rev-vdW-DF2": [-56.49, -63.51, -65.03, -66.51], "r²SCAN+rVV10": [-64.23, -71.25, -72.77, -74.25], "optB88-vdW": [-57.44, -64.46, -65.98, -67.46], "RPBE": [-58.85, -65.87, -67.39, -68.87]}, "agreement": "The functionals agree on the sign at 300 °C, where they differ by up to 7.74 eV, or 11% of its mean size.", "by_other_methods": {"about": "Enthalpy at 298 K, partly from measurement. The gases and the solid's free atoms are in each method, in Gaussians, with rev-vdW-DF2's vibrations. The atoms condense by their elements' measured enthalpies of sublimation (CRC Handbook, 2000), and a compound forms from its elements in rev-vdW-DF2. It has no spin–orbit coupling, whose lowering of a heavy atom would put deposition further downhill. No rate or simulation uses it. Against the tabulated enthalpies of 12 reductions of gaseous halides and oxides by H₂, the mean absolute error was 0.46 eV (20% of the mean size) in ωB97M-V, 0.55 (23%) in ωB97M(2) and 0.35 (15%) in CCSD(T). So ωB97M-V missed our pass mark (0.5 eV and 15%). On the 26 reactions by which the slabs' methods were checked, the mean absolute error was 0.72 eV (21% of the mean size) in ωB97M-V, 0.85 (25%) in ωB97M(2) and 0.32 (9.4%) in CCSD(T). On the 3 that burn ligands, the mean absolute error was 1.68 eV (2.7% of the mean size) in ωB97M-V, 1.68 (2.7%) in ωB97M(2) and 0.32 (2.1%) in CCSD(T) (on the 1 that gave a value). No scored case had Rh or Ir.", "enthalpy_at_25_°C_eV": {"CCSD(T)": -62.54, "ωB97M-V": -67.91, "ωB97M(2)": -66.63}}}, "doses": [{"dose": "Rh(MeCp)(chd)", "sum": "Rh(MeCp)(chd)(g) → Rh(s) + C6H6(g) + CCHCHCHC* + 1/4 CCHCHC* + 11/4 H2(g)", "steps": [{"step": "Rh(MeCp)(chd)(g) → Rh(MeCp)(chd)*", "rev-vdW-DF2": [-1.35, 0.0, 3.7, 3.7, 3.6], "r²SCAN+rVV10": [-1.73, 0.0, 3.7, 3.7, 3.6], "optB88-vdW": [-1.36, 0.0, 3.7, 3.7, 3.6], "RPBE": [0.51, 0.51, -6.1, -5.1, -4.3]}, {"step": "Rh(MeCp)(chd)* → Rh(cyclo[C(CH2)CHCHCHCH])(chd)* + H*", "rev-vdW-DF2": [-2.24, 0.35, 10.3, 10.7, 11.1], "r²SCAN+rVV10": [-2.54, 0.31, 10.7, 11.1, 11.4], "optB88-vdW": [-2.16, 0.45, 9.2, 9.9, 10.3], "RPBE": [-1.04, 0.53, 8.4, 9.1, 9.7], "bonds_at_the_saddle": "C–H 1.43 Å", "log10_prefactor": 13.8}, {"step": "Rh(cyclo[C(CH2)CHCHCHCH])(chd)* → Rh(chd)* + cyclo[C(CH2)CHCHCHCH]*", "note": "Its lowest proposed path had no saddle. Any further barrier is the height of a pose on that path over the lowest one.", "rev-vdW-DF2": [-0.29, 0.21, 10.7, 11.1, 11.3], "r²SCAN+rVV10": [-0.23, 0.2, 10.8, 11.1, 11.4], "optB88-vdW": [-0.29, 0.21, 10.7, 11.1, 11.3], "RPBE": [-0.85, 0.18, 11.0, 11.3, 11.6], "log10_prefactor": 12.9}, {"step": "Rh(chd)* → Rh(cyclo[CH2CHCHCHCHCH])* + H*", "rev-vdW-DF2": [-0.45, 0.58, 6.8, 7.7, 8.3], "r²SCAN+rVV10": [-0.64, 0.51, 7.5, 8.3, 8.8], "optB88-vdW": [-0.33, 0.63, 6.2, 7.2, 7.9], "RPBE": [0.3, 1.04, 1.8, 3.5, 4.8], "bonds_at_the_saddle": "C–H 1.18 Å", "log10_prefactor": 12.7}, {"step": "Rh(cyclo[CH2CHCHCHCHCH])* → Rh* + cyclo[CH2CHCHCHCHCH]*", "note": "Its top is the highest of several saddles.", "rev-vdW-DF2": [-0.04, 0.8, 4.4, 5.8, 6.9], "r²SCAN+rVV10": [-0.05, 0.88, 3.5, 5.1, 6.2], "optB88-vdW": [-0.01, 0.79, 4.4, 5.9, 6.9], "RPBE": [0.1, 0.73, 5.1, 6.4, 7.3], "bonds_at_the_saddle": "Rh–C 2.10 Å", "log10_prefactor": 12.8}, {"step": "cyclo[CH2CHCHCHCHCH]* → C6H6* + H*", "rev-vdW-DF2": [-0.6, 0.34, 10.4, 10.8, 11.2], "r²SCAN+rVV10": [-0.66, 0.33, 10.4, 10.9, 11.2], "optB88-vdW": [-0.53, 0.43, 9.5, 10.1, 10.5], "RPBE": [-0.47, 0.44, 9.3, 10.0, 10.4], "bonds_at_the_saddle": "C–H 1.51 Å", "log10_prefactor": 13.8}, {"step": "cyclo[C(CH2)CHCHCHCH]* → cyclo[C(CH)CHCHCHCH]* + H*", "rev-vdW-DF2": [0.47, 0.96, 4.2, 5.7, 6.8], "r²SCAN+rVV10": [0.44, 0.96, 4.2, 5.7, 6.8], "optB88-vdW": [0.59, 1.08, 2.9, 4.7, 5.9], "RPBE": [0.59, 1.08, 2.9, 4.7, 5.9], "bonds_at_the_saddle": "C–H 1.65 Å", "log10_prefactor": 14.2}, {"step": "C6H6* → C6H6(g)", "rev-vdW-DF2": [2.39, 2.39, -7.8, -3.4, -0.4], "r²SCAN+rVV10": [2.81, 2.81, -12.3, -7.1, -3.5], "optB88-vdW": [2.21, 2.21, -5.9, -1.8, 1.0], "RPBE": [0.61, 0.61, 11.1, 12.2, 13.0], "log10_prefactor": 17.6}, {"step": "cyclo[C(CH)CHCHCHCH]* → cyclo[C(C)CHCHCHCH]* + H*", "rev-vdW-DF2": [-0.03, 0.57, 8.2, 9.1, 9.7], "r²SCAN+rVV10": [-0.13, 0.51, 8.8, 9.6, 10.1], "optB88-vdW": [0.06, 0.65, 7.3, 8.4, 9.1], "RPBE": [0.05, 0.63, 7.5, 8.5, 9.2], "bonds_at_the_saddle": "C–H 1.58 Å", "log10_prefactor": 14.1}, {"step": "cyclo[C(C)CHCHCHCH]* → cyclo[C(C)CCHCHCH]* + H*", "rev-vdW-DF2": [0.6, 1.14, 3.0, 4.9, 6.2], "r²SCAN+rVV10": [0.61, 1.19, 2.4, 4.4, 5.8], "optB88-vdW": [0.59, 1.13, 3.1, 5.0, 6.3], "RPBE": [0.45, 1.01, 4.3, 6.0, 7.2], "bonds_at_the_saddle": "C–H 1.63 Å", "log10_prefactor": 14.9}, {"step": "cyclo[C(C)CCHCHCH]* → CCHCHCHCC*", "rev-vdW-DF2": [-0.41, 0.73, 6.2, 7.6, 8.5], "r²SCAN+rVV10": [-0.42, 0.79, 5.5, 7.0, 8.0], "optB88-vdW": [-0.47, 0.71, 6.4, 7.7, 8.6], "RPBE": [-0.63, 0.57, 7.9, 9.0, 9.7], "bonds_at_the_saddle": "C–C 1.94 Å", "log10_prefactor": 13.9}, {"step": "CCHCHCHCC* → CCHCHCHC* + C*", "rev-vdW-DF2": [-0.44, 0.83, 4.7, 6.1, 7.1], "r²SCAN+rVV10": [-0.67, 0.8, 4.9, 6.3, 7.3], "optB88-vdW": [-0.29, 0.92, 3.7, 5.3, 6.4], "RPBE": [-0.06, 0.98, 3.0, 4.7, 6.0], "bonds_at_the_saddle": "C–C 1.97 Å", "log10_prefactor": 13.4}, {"step": "Rh* → Rh(s)", "reaction_energy_eV": {"rev-vdW-DF2": -1.55, "r²SCAN+rVV10": -1.62, "optB88-vdW": -1.47, "RPBE": -1.36}}, {"step": "C* + H* → CH*", "rev-vdW-DF2": [-0.28, 0.74, 5.5, 6.9, 7.8], "r²SCAN+rVV10": [-0.17, 0.82, 4.7, 6.2, 7.3], "optB88-vdW": [-0.35, 0.74, 5.5, 6.9, 7.9], "RPBE": [-0.37, 0.73, 5.6, 7.0, 8.0], "bonds_at_the_saddle": "C–H 1.61 Å", "log10_prefactor": 13.4}, {"step": "2 CH* → C2H2*", "times": "1/4", "rev-vdW-DF2": [0.46, 1.14, 0.6, 2.8, 4.3], "r²SCAN+rVV10": [0.57, 1.21, -0.1, 2.1, 3.7], "optB88-vdW": [0.4, 1.13, 0.7, 2.9, 4.4], "RPBE": [0.4, 1.13, 0.8, 2.9, 4.4], "bonds_at_the_saddle": "C–C 2.31 Å", "log10_prefactor": 12.8}, {"step": "C2H2* → CHC* + H*", "times": "1/4", "rev-vdW-DF2": [0.27, 0.97, 4.6, 6.2, 7.3], "r²SCAN+rVV10": [0.17, 0.93, 5.1, 6.6, 7.7], "optB88-vdW": [0.4, 1.09, 3.3, 5.1, 6.4], "RPBE": [0.39, 1.09, 3.3, 5.1, 6.4], "bonds_at_the_saddle": "C–H 1.61 Å", "log10_prefactor": 14.7}, {"step": "CHC* + CH* → CHCHC*", "times": "1/4", "rev-vdW-DF2": [0.07, 1.21, 0.1, 2.3, 3.9], "r²SCAN+rVV10": [0.16, 1.35, -1.4, 1.2, 2.9], "optB88-vdW": [0.0, 1.17, 0.5, 2.7, 4.2], "RPBE": [0.01, 1.19, 0.3, 2.5, 4.1], "bonds_at_the_saddle": "C–C 2.00 Å", "log10_prefactor": 13.0}, {"step": "CHCHC* + CH* → CHCHCHC*", "times": "1/4", "rev-vdW-DF2": [0.0, 0.92, 3.0, 4.7, 5.9], "r²SCAN+rVV10": [0.09, 1.05, 1.6, 3.6, 5.0], "optB88-vdW": [0.0, 0.94, 2.7, 4.5, 5.7], "RPBE": [0.01, 0.95, 2.7, 4.5, 5.7], "bonds_at_the_saddle": "C–C 1.94 Å", "log10_prefactor": 12.8}, {"step": "CHCHCHC* → CCHCHC* + H*", "times": "1/4", "rev-vdW-DF2": [-0.25, 0.33, 10.8, 11.2, 11.5], "r²SCAN+rVV10": [-0.31, 0.3, 11.0, 11.4, 11.7], "optB88-vdW": [-0.21, 0.38, 10.2, 10.7, 11.1], "RPBE": [-0.23, 0.36, 10.4, 10.9, 11.3], "bonds_at_the_saddle": "C–H 1.57 Å", "log10_prefactor": 14.1}, {"step": "2 H* → H2*, with no saddle by assumption", "times": "11/4", "note": "Many starts of H2* fell apart as they relaxed on the learned potential PET-MAD, so the simulation lets it split and rejoin with no saddle, beside any path that has one. DFT didn't test that.", "reaction_energy_eV": {"rev-vdW-DF2": 0.57, "r²SCAN+rVV10": 0.62, "optB88-vdW": 0.53, "RPBE": 0.53}}, {"step": "H2* → H2(g)", "times": "11/4", "rev-vdW-DF2": [0.47, 0.47, 9.4, 10.2, 10.7], "r²SCAN+rVV10": [0.65, 0.65, 7.4, 8.6, 9.3], "optB88-vdW": [0.39, 0.39, 10.3, 10.9, 11.3], "RPBE": [0.22, 0.22, 12.0, 12.3, 12.6], "log10_prefactor": 14.3}]}, {"dose": "O3", "sum": "CCHCHCHC* + 1/4 CCHCHC* + 33/2 O3(g) → 6 CO2(g) + 33/2 O2(g) + 7/4 H2O(g) + 11/4 O*", "steps": [{"step": "O3(g) → O2* + O*", "times": "33/2", "note": "No minimum was found for O3*, whose pieces stand for it.", "rev-vdW-DF2": [-5.22, 0.0, 5.1, 5.0, 5.0], "r²SCAN+rVV10": [-5.83, 0.0, 5.1, 5.0, 5.0], "optB88-vdW": [-5.32, 0.0, 5.1, 5.0, 5.0], "RPBE": [-4.15, 0.0, 5.1, 5.0, 5.0]}, {"step": "CCHCHCHC* + O* → CCHCHCHCO*", "rev-vdW-DF2": [0.28, 1.66, -4.6, -1.5, 0.6], "r²SCAN+rVV10": [0.32, 1.81, -6.2, -2.8, -0.5], "optB88-vdW": [0.32, 1.68, -4.8, -1.7, 0.5], "RPBE": [0.29, 1.7, -5.0, -1.9, 0.4], "bonds_at_the_saddle": "C–O 1.89 Å", "log10_prefactor": 13.1}, {"step": "CCHCHCHCO* → CHCHCHC* + CO*", "rev-vdW-DF2": [-0.66, 0.7, 6.7, 8.0, 8.8], "r²SCAN+rVV10": [-0.68, 0.77, 6.0, 7.3, 8.3], "optB88-vdW": [-0.6, 0.71, 6.6, 7.9, 8.8], "RPBE": [-0.77, 0.53, 8.6, 9.5, 10.1], "bonds_at_the_saddle": "C–C 1.82 Å", "log10_prefactor": 14.1}, {"step": "CHCHCHC* → CCHCHC* + H*", "values": "as above"}, {"step": "CCHCHC* + O* → CCHCHCO*", "times": "5/4", "rev-vdW-DF2": [0.0, 1.73, -4.7, -1.5, 0.8], "r²SCAN+rVV10": [0.07, 1.94, -6.9, -3.3, -0.8], "optB88-vdW": [-0.02, 1.65, -3.8, -0.8, 1.4], "RPBE": [-0.1, 1.61, -3.4, -0.4, 1.7], "bonds_at_the_saddle": "C–O 1.89 Å", "log10_prefactor": 13.8}, {"step": "CCHCHCO* → CHCHC* + CO*", "times": "5/4", "rev-vdW-DF2": [-0.43, 0.87, 4.9, 6.5, 7.6], "r²SCAN+rVV10": [-0.47, 0.92, 4.3, 6.0, 7.2], "optB88-vdW": [-0.42, 0.87, 4.9, 6.5, 7.6], "RPBE": [-0.56, 0.68, 6.9, 8.1, 9.0], "bonds_at_the_saddle": "C–C 1.80 Å", "log10_prefactor": 14.1}, {"step": "CHCHC* → CCHC* + H*", "times": "5/4", "rev-vdW-DF2": [0.23, 0.75, 6.4, 7.6, 8.4], "r²SCAN+rVV10": [0.19, 0.75, 6.4, 7.6, 8.4], "optB88-vdW": [0.32, 0.84, 5.5, 6.8, 7.8], "RPBE": [0.29, 0.81, 5.8, 7.1, 8.0], "bonds_at_the_saddle": "C–H 1.63 Å", "log10_prefactor": 14.2}, {"step": "CCHC* → CHC* + C*", "times": "5/4", "rev-vdW-DF2": [-0.02, 1.13, 2.1, 4.2, 5.6], "r²SCAN+rVV10": [-0.18, 1.13, 2.2, 4.2, 5.6], "optB88-vdW": [0.04, 1.13, 2.2, 4.2, 5.6], "RPBE": [0.07, 1.18, 1.6, 3.7, 5.2], "bonds_at_the_saddle": "C–C 2.15 Å", "log10_prefactor": 14.1}, {"step": "CHC* + O* → CHCO*", "times": "5/4", "rev-vdW-DF2": [-0.22, 1.61, -4.2, -1.2, 0.9], "r²SCAN+rVV10": [-0.03, 1.78, -6.0, -2.7, -0.3], "optB88-vdW": [-0.32, 1.57, -3.7, -0.8, 1.3], "RPBE": [-0.56, 1.57, -3.8, -0.9, 1.2], "bonds_at_the_saddle": "C–O 1.90 Å", "log10_prefactor": 13.0}, {"step": "CHCO* → CO* + CH*", "times": "5/4", "rev-vdW-DF2": [-1.19, 0.24, 11.0, 11.4, 11.7], "r²SCAN+rVV10": [-1.33, 0.2, 11.4, 11.8, 12.0], "optB88-vdW": [-1.13, 0.32, 10.1, 10.7, 11.0], "RPBE": [-1.11, 0.31, 10.2, 10.8, 11.1], "bonds_at_the_saddle": "C–C 1.59 Å", "log10_prefactor": 13.5}, {"step": "O2* → O2(g)", "times": "33/2", "rev-vdW-DF2": [1.7, 1.7, -1.0, 2.1, 4.2], "r²SCAN+rVV10": [1.71, 1.71, -1.1, 2.0, 4.1], "optB88-vdW": [1.73, 1.73, -1.3, 1.8, 3.9], "RPBE": [0.92, 0.92, 7.3, 8.9, 10.0], "log10_prefactor": 17.0}, {"step": "CH* + O* → HCO*", "times": "5/4", "rev-vdW-DF2": [0.4, 1.68, -4.6, -1.5, 0.7], "r²SCAN+rVV10": [0.52, 1.84, -6.3, -2.9, -0.4], "optB88-vdW": [0.36, 1.69, -4.6, -1.5, 0.7], "RPBE": [0.28, 1.66, -4.4, -1.3, 0.9], "bonds_at_the_saddle": "C–O 1.81 Å", "log10_prefactor": 13.3}, {"step": "HCO* → CO* + H*", "times": "5/4", "rev-vdW-DF2": [-1.08, 0.34, 10.3, 10.8, 11.2], "r²SCAN+rVV10": [-1.15, 0.31, 10.7, 11.2, 11.5], "optB88-vdW": [-1.01, 0.39, 9.8, 10.4, 10.9], "RPBE": [-1.15, 0.35, 10.2, 10.8, 11.2], "bonds_at_the_saddle": "C–H 1.19 Å", "log10_prefactor": 13.9}, {"step": "C* + O* → CO*", "times": "5/4", "rev-vdW-DF2": [-0.96, 1.84, -6.1, -2.7, -0.3], "r²SCAN+rVV10": [-0.79, 2.03, -8.2, -4.4, -1.8], "optB88-vdW": [-1.0, 1.84, -6.1, -2.7, -0.3], "RPBE": [-1.24, 1.8, -5.7, -2.4, 0.0], "bonds_at_the_saddle": "C–O 1.86 Å", "log10_prefactor": 13.5}, {"step": "CO* + O* → CO2*", "times": "6", "rev-vdW-DF2": [0.95, 1.43, -2.1, 0.6, 2.5], "r²SCAN+rVV10": [1.12, 1.54, -3.2, -0.3, 1.7], "optB88-vdW": [0.86, 1.39, -1.6, 1.0, 2.9], "RPBE": [0.38, 1.36, -1.2, 1.3, 3.1], "bonds_at_the_saddle": "O–C 1.78 Å", "log10_prefactor": 13.2}, {"step": "CO2* → CO2(g)", "times": "6", "rev-vdW-DF2": [0.17, 0.17, 12.3, 12.4, 12.5], "r²SCAN+rVV10": [0.27, 0.27, 11.3, 11.6, 11.8], "optB88-vdW": [0.23, 0.23, 11.7, 11.9, 12.1], "RPBE": [-0.11, 0.0, 13.0, 13.1, 13.1], "log10_prefactor": 14.0}, {"step": "H* + O* → OH*", "times": "7/4", "rev-vdW-DF2": [0.29, 1.29, 0.6, 2.9, 4.5], "r²SCAN+rVV10": [0.29, 1.4, -0.6, 1.9, 3.7], "optB88-vdW": [0.25, 1.3, 0.4, 2.8, 4.4], "RPBE": [0.3, 1.27, 0.8, 3.1, 4.7], "bonds_at_the_saddle": "O–H 1.36 Å", "log10_prefactor": 14.2}, {"step": "OH* + H* → H2O*", "times": "7/4", "rev-vdW-DF2": [0.03, 0.95, 4.0, 5.8, 7.0], "r²SCAN+rVV10": [0.17, 1.14, 2.0, 4.1, 5.5], "optB88-vdW": [-0.01, 0.94, 4.1, 5.8, 7.0], "RPBE": [-0.24, 0.77, 5.9, 7.3, 8.3], "bonds_at_the_saddle": "O–H 1.53 Å", "log10_prefactor": 14.1}, {"step": "H2O* → H2O(g)", "times": "7/4", "rev-vdW-DF2": [0.5, 0.5, 10.1, 10.8, 11.3], "r²SCAN+rVV10": [0.64, 0.64, 8.6, 9.6, 10.2], "optB88-vdW": [0.51, 0.51, 10.0, 10.7, 11.2], "RPBE": [0.08, 0.08, 13.0, 13.1, 13.1], "log10_prefactor": 15.2}]}, {"dose": "H2", "sum": "11/4 H2(g) + 11/4 O* → 11/4 H2O(g)", "steps": [{"step": "H2(g) → H2*", "times": "11/4", "rev-vdW-DF2": [-0.47, 0.0, 5.8, 5.7, 5.7], "r²SCAN+rVV10": [-0.65, 0.0, 5.8, 5.7, 5.7], "optB88-vdW": [-0.39, 0.0, 5.8, 5.7, 5.7], "RPBE": [-0.22, 0.0, 5.8, 5.7, 5.7]}, {"step": "H2* → 2 H*", "times": "11/4", "rev-vdW-DF2": [-0.57, 0.02, 13.0, 13.1, 13.1], "r²SCAN+rVV10": [-0.62, 0.01, 13.0, 13.1, 13.1], "optB88-vdW": [-0.53, 0.04, 13.0, 13.1, 13.1], "RPBE": [-0.53, 0.03, 13.0, 13.1, 13.1], "bonds_at_the_saddle": "H–H 1.17 Å", "log10_prefactor": 13.3}, {"step": "H* + O* → OH*", "times": "11/2", "values": "as above"}, {"step": "2 OH* → H2O* + O*", "times": "11/4", "rev-vdW-DF2": [-0.26, 0.11, 12.1, 12.2, 12.2], "r²SCAN+rVV10": [-0.11, 0.26, 10.5, 10.9, 11.1], "optB88-vdW": [-0.26, 0.11, 12.1, 12.2, 12.2], "RPBE": [-0.53, 0.0, 13.0, 13.1, 13.1], "bonds_at_the_saddle": "O–H 1.32 Å, H–O 1.14 Å", "log10_prefactor": 13.2}, {"step": "H2O* → H2O(g)", "times": "11/4", "values": "as above"}]}]}, "competing_reactions": {"fastest_steps_of_each_reactant_and_ligand": {"Rh(MeCp)(chd)*": [{"step": "Rh(MeCp)(chd)* → Rh(cyclo[C(CH2)CHCHCHCH])(chd)* + H*", "values": "as above"}, {"step": "Rh(MeCp)(chd)* + O* → Rh(chd)* + cyclo[C(CH3)(O)CHCHCHCH]*", "note": "Its top isn't a converged saddle, but is held where a learned potential's was.", "rev-vdW-DF2": [-1.17, 0.26, 9.5, 9.9, 10.2], "r²SCAN+rVV10": [-1.21, 0.28, 9.3, 9.7, 10.1], "optB88-vdW": [-1.19, 0.23, 9.7, 10.1, 10.4], "RPBE": [-0.84, 0.47, 7.3, 8.1, 8.7], "log10_prefactor": 12.2}, {"step": "Rh(MeCp)(chd)* → Rh(chd)* + (MeCp)*", "note": "Its top isn't a converged saddle, but is held where a learned potential's was.", "rev-vdW-DF2": [-2.11, 0.34, 8.5, 9.1, 9.5], "r²SCAN+rVV10": [-2.26, 0.36, 8.3, 8.9, 9.4], "optB88-vdW": [-2.11, 0.34, 8.5, 9.1, 9.6], "RPBE": [-1.68, 0.43, 7.6, 8.4, 8.9], "log10_prefactor": 12.1}, {"step": "Rh(MeCp)(chd)* → Rh(MeCp)(chd)(g)", "rev-vdW-DF2": [1.35, 1.35, 3.0, 5.4, 7.1], "r²SCAN+rVV10": [1.73, 1.73, -1.1, 2.1, 4.3], "optB88-vdW": [1.36, 1.36, 2.8, 5.3, 7.0], "RPBE": [-0.51, 0.0, 13.0, 13.1, 13.1], "log10_prefactor": 17.3}], "H2*": [{"step": "H2* → 2 H*", "values": "as above"}, {"step": "H2* → H2(g)", "values": "as above"}], "(MeCp)*": [{"step": "(MeCp)* → cyclo[C(CH2)CHCHCHCH]* + H*", "rev-vdW-DF2": [-0.42, 0.38, 10.3, 10.8, 11.2], "r²SCAN+rVV10": [-0.51, 0.34, 10.8, 11.2, 11.5], "optB88-vdW": [-0.34, 0.47, 9.3, 10.0, 10.5], "RPBE": [-0.21, 0.56, 8.4, 9.3, 9.8], "bonds_at_the_saddle": "C–H 1.42 Å", "log10_prefactor": 14.1}, {"step": "(MeCp)* + O* → cyclo[C(CH2)CHCHCHCH]* + OH*", "rev-vdW-DF2": [-0.13, 1.1, 2.3, 4.1, 5.3], "r²SCAN+rVV10": [-0.23, 1.16, 1.7, 3.6, 4.9], "optB88-vdW": [-0.09, 1.11, 2.2, 4.0, 5.3], "RPBE": [0.09, 1.16, 1.6, 3.6, 4.9], "bonds_at_the_saddle": "C–H 1.48 Å, H–O 1.12 Å", "log10_prefactor": 13.7}], "chd*": [{"step": "chd* → cyclo[CH2CHCHCHCHCH]* + H*", "rev-vdW-DF2": [-0.62, 0.29, 10.2, 10.7, 11.1], "r²SCAN+rVV10": [-0.73, 0.28, 10.3, 10.8, 11.1], "optB88-vdW": [-0.52, 0.32, 9.9, 10.4, 10.8], "RPBE": [-0.45, 0.31, 10.0, 10.5, 10.9], "bonds_at_the_saddle": "C–H 1.14 Å", "log10_prefactor": 13.3}, {"step": "chd* → chd(g)", "rev-vdW-DF2": [2.4, 2.4, -7.2, -2.7, 0.4], "r²SCAN+rVV10": [2.81, 2.81, -11.5, -6.3, -2.7], "optB88-vdW": [2.3, 2.3, -6.1, -1.9, 1.1], "RPBE": [0.7, 0.7, 11.0, 12.2, 13.1], "log10_prefactor": 18.4}]}, "the_precursor_alone": {"about": "One dose and purge of the precursor on the clean face at 400 °C, in rev-vdW-DF2's simulation.", "gases_given_off_less_taken_up_per_nm2": {"H2(g)": 6.8, "Rh(MeCp)(chd)(g)": -1.7, "C6H6(g)": 0.38, "chd(g)": 0.0058}, "left_on_each_nm2": {"CCHCHC*": 2.4, "CCHCHCHC*": 1.7}, "one_of_its_routes": "Rh(MeCp)(chd)(g) → Rh(s) + C6H6(g) + CCHCHCHC* + 1/4 CCHCHC* + 11/4 H2(g)", "steps": [{"step": "Rh(MeCp)(chd)(g) → Rh(MeCp)(chd)*", "values": "as above"}, {"step": "Rh(MeCp)(chd)* → Rh(cyclo[C(CH2)CHCHCHCH])(chd)* + H*", "values": "as above"}, {"step": "Rh(cyclo[C(CH2)CHCHCHCH])(chd)* → Rh(chd)* + cyclo[C(CH2)CHCHCHCH]*", "values": "as above"}, {"step": "Rh(chd)* → Rh(cyclo[CH2CHCHCHCHCH])* + H*", "values": "as above"}, {"step": "Rh(cyclo[CH2CHCHCHCHCH])* → Rh* + cyclo[CH2CHCHCHCHCH]*", "values": "as above"}, {"step": "cyclo[CH2CHCHCHCHCH]* → C6H6* + H*", "values": "as above"}, {"step": "cyclo[C(CH2)CHCHCHCH]* → cyclo[C(CH)CHCHCHCH]* + H*", "values": "as above"}, {"step": "C6H6* → C6H6(g)", "values": "as above"}, {"step": "cyclo[C(CH)CHCHCHCH]* → cyclo[C(C)CHCHCHCH]* + H*", "values": "as above"}, {"step": "cyclo[C(C)CHCHCHCH]* → cyclo[C(C)CCHCHCH]* + H*", "values": "as above"}, {"step": "cyclo[C(C)CCHCHCH]* → CCHCHCHCC*", "values": "as above"}, {"step": "CCHCHCHCC* → CCHCHCHC* + C*", "values": "as above"}, {"step": "C* + H* → CH*", "times": "1/2", "values": "as above"}, {"step": "CH* + C* → CHC*", "times": "1/4", "rev-vdW-DF2": [0.45, 1.33, -1.1, 1.3, 3.1], "r²SCAN+rVV10": [0.57, 1.42, -2.1, 0.5, 2.4], "optB88-vdW": [0.45, 1.31, -1.0, 1.5, 3.2], "RPBE": [0.42, 1.3, -0.8, 1.6, 3.3], "bonds_at_the_saddle": "C–C 2.29 Å", "log10_prefactor": 13.0}, {"step": "CHC* + CH* → CHCHC*", "times": "1/4", "values": "as above"}, {"step": "CHCHC* + C* → CCHCHC*", "times": "1/4", "rev-vdW-DF2": [-0.54, 0.99, 2.3, 4.2, 5.5], "r²SCAN+rVV10": [-0.39, 1.15, 0.7, 2.8, 4.3], "optB88-vdW": [-0.56, 1.0, 2.2, 4.1, 5.4], "RPBE": [-0.59, 0.99, 2.4, 4.2, 5.5], "bonds_at_the_saddle": "C–C 2.08 Å", "log10_prefactor": 12.9}, {"step": "2 H* → H2*, with no saddle by assumption", "times": "11/4", "values": "as above"}, {"step": "H2* → H2(g)", "times": "11/4", "values": "as above"}, {"step": "Rh* → Rh(s)", "values": "as above"}]}, "by_thermodynamics": {"about": "Each reactant's most favourable overall reaction by itself or with the film, whatever its rate, among the calculated solids and this network's gases, by rev-vdW-DF2's free energy at 300 °C.", "Rh(MeCp)(chd)": {"reaction": "Rh(MeCp)(chd)(g) → Rh(s) + 33/4 C(s) + 15/4 CH4(g)", "electronic energy, and free energy at 200, 300 and 400 °C with each gas at 1 bar, in eV": {"rev-vdW-DF2": [-4.95, -6.7, -7.03, -7.34], "r²SCAN+rVV10": [-5.11, -6.86, -7.19, -7.49], "optB88-vdW": [-5.15, -6.9, -7.22, -7.53], "RPBE": [-4.02, -5.77, -6.1, -6.41]}, "agreement": "The functionals agree on the sign at 300 °C, where they differ by up to 1.12 eV, or 16% of its mean size."}, "O3": {"reaction": "3/2 Rh(s) + O3(g) → 3/2 RhO2(s)", "electronic energy, and free energy at 200, 300 and 400 °C with each gas at 1 bar, in eV": {"rev-vdW-DF2": [-5.55, -4.43, -4.21, -3.99], "r²SCAN+rVV10": [-6.35, -5.22, -5.01, -4.79], "optB88-vdW": [-5.94, -4.82, -4.6, -4.38], "RPBE": [-4.22, -3.1, -2.88, -2.67]}, "agreement": "The functionals agree on the sign at 300 °C, where they differ by up to 2.13 eV, or 51% of its mean size."}, "H2": "none"}, "decomposition_in_the_gas": {"method": "Single points in Gaussian bases in our DFT code, on PBE0-D3(BJ) structures, for the single steps that a search with the learned potential OrbMol-v2 found likeliest. Saddles have transition-state theory's rates, and bonds that break without one a ceiling, from rejoining at every collision. The rates are for 10 Pa of the vapour in 100 Pa of N2, and are forward ones alone, so less is lost where the products rejoin. Surfaces, chains and routes of several steps aren't counted, and can be far faster. Against 5 measured rates of silanes' and aluminium alkyls' eliminations at high pressure, the rates were off by a mean factor of 18.1 in ωB97M-V, 19.8 in PBE0-D3(BJ) and 86.0 in r²SCAN-D4. As free-energy barriers, in ωB97M-V, 8 differences between them of over 0.2 eV (0.68 on average) were 29% off, and 100% had the right sign. So ωB97M-V missed our pass mark (tenfold, with differences under 50% off and 85% right in sign). No transition metal's rate was checked, nor the slowing at low pressure. These rates aren't in the simulation.", "Rh(MeCp)(chd)": {"fastest_at_400_°C": "Rh(MeCp)(chd) → Rh(MeCp) + chd", "doubts": ["A cyclic diene can pass its hydrogens to the metal and on to another ligand, or lose them as H2, in several steps, which the total lacks.", "Some of these results are doubtful; see the notes after them."], "log10 of a ceiling on the calculated channels' forward rate per second at 200, 300 and 400 °C": {"ωB97M-V": [-13.5, -7.5, -3.3], "PBE0-D3(BJ)": [-15.7, -9.3, -4.8], "r²SCAN-D4": [-18.0, -11.2, -6.4], "ωB97M(2)": [-20.7, -13.4, -8.3], "CCSD(T)": [-19.2, -12.2, -7.3]}, "notes_on_the_results": {"doubts": ["The fastest channel, Rh(MeCp)(chd) → Rh(MeCp) + chd, needs a change of spin, so its real rate may be lower by many powers of ten.", "ωB97M-V's energy of Rh(MeCp)(chd) → Rh(MeCp) + chd is 52 kJ/mol below CCSD(T)'s 373 (both electronic), so the main value is unsure."]}}, "O3": {"fastest_at_400_°C": "O3 → O2 + O", "log10 of a ceiling on the calculated channels' forward rate per second at 200, 300 and 400 °C": {"ωB97M-V": [0.5, 1.8, 2.7], "PBE0-D3(BJ)": [0.5, 1.8, 2.7], "r²SCAN-D4": [-1.4, 0.2, 1.4], "ωB97M(2)": [0.3, 1.6, 2.5], "CCSD(T)": [-1.6, 0.1, 1.3]}}, "H2": {"fastest_at_400_°C": "H2 → 2 H", "log10 of a ceiling on the calculated channels' forward rate per second at 200, 300 and 400 °C": {"ωB97M-V": [-39.8, -31.6, -25.8], "PBE0-D3(BJ)": [-38.0, -30.1, -24.5], "r²SCAN-D4": [-39.4, -31.3, -25.6], "ωB97M(2)": [-39.8, -31.6, -25.8], "CCSD(T)": [-40.2, -31.9, -26.1]}}}}, "simulated_growth": {"about": "Simulated every 25 °C. Growth is the metal's atoms a nm² in the last cycle, and counts from 0.15. It's unlimited, as in chemical vapour deposition, if it's over 30 or if a dose of the precursor by itself still deposits over a quarter as much after 200 to 1,900 s of it, on the shared steps, which lack any traps or routes that this cycle's add. That deposit may then still be changing, by tenfold or more. What one reactant deposits otherwise is named at about that share, and etching is a net loss of the metal. Such rates assume an endless supply of gas. Self-limited growth needn't be saturated, since the cycle may clear the residues that stop a reactant by itself. A window is where growth is self-limited, the metal's share of the deposit is within 9 at.% of the film's, the precursor doesn't go on depositing with its residues, and no foreign solid is named. One is named only if it's favoured at the end of every dose (in unlimited growth, of the precursor's), among the elements and the incomplete set of compounds, nearly all binary, that were calculated. The face also has to hold over one atom a nm² of each of its foreign elements, even if only in whole ligands, so a solid may be favoured within a window too. Of several, the one that gains most for each of its atoms is named, though another may be more stable. Where the cycles swing, and no solid passes that test in all of them, one that passes it in over half of them is named. Wherever growth passed those tests as self-limited, up to five cycles were also run with the precursor's dose 100 times as long, and likewise with that of any co-reactant with Al or Zn. The precursor's part of a deposit is its metal, and that co-reactant's is all the rest. Unless that part was then under 4.5 atoms a nm², or under 7.5 times the usual growth, whole runs followed with the dose 10 and 100 times as long, and one that swings gives its mean. A rise from one length to the next is steep if each usual dose's length adds over 0.15 atoms a nm², and over a quarter of the usual growth. Growth doesn't count as self-limited where that part passes 45 atoms a nm² (80 for the precursor on a metal, with a co-reactant of Si or B, or with one of Al or Zn where the precursor alone deposits under 0.15) with or after a steep rise, even if it then levels off. Where the hundredfold dose gave under 45, but over 13.5 and over 22.5 times the usual growth, a dose 1,000 times as long was run too, which counts only if its own rise is steep. All those runs start from the clean face, which a longer dose can poison sooner, so a rise can be missed. The amounts are given up to 400 °C, and not for the further runs. All four functionals put every checked deposition from a halide, a carbonyl or RuO4 too far uphill, by about half of its enthalpy's mean size, so a lack of growth, or etching, may be false even where they agree.", "doubt": "The precursor's carbon has no sink in the model's main runs, so any that stays shuts the face, and limits the growth by assumption. A lack of deposition by the precursor alone, or a window's upper end, is therefore no sign that it's stable. In the other limit, if its carbon can also become graphite with no barrier, which may be too easy, the precursor alone first goes on depositing at 375 °C in rev-vdW-DF2. Only bare C atoms and chains become graphite, so any other fragments can jam the face, and delay that by over 100 K.", "rev-vdW-DF2": {"outcomes": {"50 to 75 °C": "no growth of Rh", "100 to 650 °C": "self-limited growth"}, "°C": [100, 150, 200, 250, 300, 350, 400], "Rh in a cycle": [1.1, 2.9, 3.1, 2.8, 2.2, 1.8, 1.6], "Rh from the precursor alone, with no sink for its carbon": [0, 0, 0, 0, 0, 0, 0], "Rh from the precursor alone, if its residues can form solids, and its carbon graphite, with no barrier": [0, 0, 0, 0, 0, 0, 2.4], "C left in broken ligands by its first dose": [17, 18, 19, 19, 19, 18, 18], "at_75_°C_where_the_cycles_give_no_growth": {"left_on_each_nm2": {"O*": 5.3, "CHCCH*": 3.3, "CHCHC*": 1.2, "H*": 1.1}, "most_limiting_step": "None was confirmed. Making CH3CO* → CO* + CH3* ten times faster both ways raises the growth a few cycles later from 0.0003 to 0.0017, the most of 49 tried that pile up no residue, but that gain fades. Over the last 20 of 200 more cycles the mean growth is 0.00053 with that haste, and 0.00048 without. No other step was followed so long."}}, "r²SCAN+rVV10": {"outcomes": {"50 °C": "no growth of Rh, with solid Rh2O3 favoured", "75 °C": "no growth of Rh", "100 °C": "no growth of Rh, with solid C favoured", "125 to 650 °C": "self-limited growth"}, "°C": [100, 150, 200, 250, 300, 350, 400], "Rh in a cycle": [0.006, 3.0, 3.2, 3.2, 3.1, 2.6, 2.0], "Rh from the precursor alone, with no sink for its carbon": [0, 0, 0, 0, 0, 0, 0], "Rh from the precursor alone, if its residues can form solids, and its carbon graphite, with no barrier": [0.013, 0, 0, 0, 0, 0, 2.7], "C left in broken ligands by its first dose": [18, 18, 19, 19, 19, 19, 19], "at_100_°C_where_the_cycles_give_no_growth": {"left_on_each_nm2": {"H*": 7.6, "O*": 4.9, "CHCCH*": 3.9, "CH2C(O)CHCCHC*": 0.56}, "most_limiting_step": "None was confirmed. Making CH2C(O)CHCCHC* → CCHCCHCO* + CH2* ten times faster both ways raises the growth a few cycles later from 0.0056 to 0.054, the most of 33 tried that pile up no residue, but that gain fades. Over the last 20 of 200 more cycles the mean growth is 1.2e-05 with that haste, and 0.0014 without. No other step was followed so long."}}, "optB88-vdW": {"outcomes": {"50 °C": "no growth of Rh", "75 °C": "no growth of Rh, with solid C favoured", "100 to 650 °C": "self-limited growth"}, "°C": [100, 150, 200, 250, 300, 350, 400], "Rh in a cycle": [0.36, 2.9, 3.1, 2.8, 2.2, 1.9, 1.8], "Rh from the precursor alone, with no sink for its carbon": [0, 0, 0, 0, 0, 0, 0], "Rh from the precursor alone, if its residues can form solids, and its carbon graphite, with no barrier": [0, 0, 0, 0, 0, 0.021, 2.7], "still_changing_in_the_last_cycle": "100 °C", "C left in broken ligands by its first dose": [16, 17, 19, 19, 19, 19, 18], "at_75_°C_where_the_cycles_give_no_growth": {"left_on_each_nm2": {"O*": 7.1, "CHCCH*": 3.9, "CHCHC*": 0.64, "CCHC*": 0.28}, "most_limiting_step": "None was confirmed. Making H* + O* → OH* ten times faster both ways raises the growth a few cycles later from 0.0022 to 0.0045, the most of 53 tried that pile up no residue, but that gain fades. Over the last 20 of 200 more cycles the mean growth is 8.7e-05 with that haste, and 0.00018 without. No other step was followed so long."}}, "RPBE": {"outcomes": {"50 to 425 °C": "no growth of Rh", "450 to 650 °C": "etching"}, "°C": [100, 150, 200, 250, 300, 350, 400], "Rh in a cycle": [0, 0, 0, 0, 0, -0.027, -0.13], "Rh from the precursor alone, with no sink for its carbon": [0, 0, 0, 0, 0, 0, 0], "Rh from the precursor alone, if its residues can form solids, and its carbon graphite, with no barrier": [0, 0, 0, 0, 0, 0, 0], "C left in broken ligands by its first dose": [0, 0, 0, 0, 0, 0, 0], "at_400_°C_where_the_cycles_give_no_growth": {"left_on_each_nm2": {}}}, "rev-vdW-DF2, if every adsorbate crowds every other": {"50 to 200 °C": "no growth of Rh, with solid RhO2 favoured", "225 °C": "self-limited growth", "250 to 275 °C": "self-limited growth, with solid C favoured", "300 to 650 °C": "self-limited growth"}}, "one_simulated_cycle": {"about": "Cycle 3 of rev-vdW-DF2's simulation at 250 °C, on each nm². Only the largest amounts are given.", "doses": [{"dose": "Rh(MeCp)(chd)", "gases_given_off_less_taken_up": {"H2(g)": 8.2, "Rh(MeCp)(chd)(g)": -2.8, "C6H6(g)": 2.5}, "left_after_its_purge": {"CCHCHCHC*": 2.8, "CCHCHC*": 0.75, "CCHCHCCHC*": 0.2, "CHCCHCHC*": 0.088}}, {"dose": "O3", "gases_given_off_less_taken_up": {"O2(g)": 25000000, "O3(g)": -17000000, "CO2(g)": 18, "H2O(g)": 5.0, "CO(g)": 1.1, "H2(g)": 0.44}, "left_after_its_purge": {"O*": 16}}, {"dose": "H2", "gases_given_off_less_taken_up": {"H2(g)": -16, "H2O(g)": 16}, "left_after_its_purge": {}}]}, "simulated_window_up_to_400_°C": {"rev-vdW-DF2": "100 to 400 °C", "r²SCAN+rVV10": "125 to 400 °C", "optB88-vdW": "100 to 400 °C", "RPBE": "none", "agreement": "The functionals disagree on whether there is one.", "rev-vdW-DF2, if every adsorbate crowds every other": "225 and 300 to 400 °C", "rev-vdW-DF2, if the steps whose tops weren't found have no barrier": "100 to 400 °C", "what the precursor's own deposition leaves of each window if its carbon can also become graphite with no barrier": {"rev-vdW-DF2": "100 to 350 °C", "r²SCAN+rVV10": "125 to 375 °C", "optB88-vdW": "100 to 350 °C"}, "caveat": "Within rev-vdW-DF2's window, a long dose of the precursor by itself favours solid C. It might go on decomposing on that solid, which the model can't show, so a real window may end far lower.", "solids_within_a_cycle": "At 250 °C rev-vdW-DF2 favours solid C after Rh(MeCp)(chd), by 0.98 eV an atom; and RhO2 after O3, by 1.24 eV an atom. The model keeps such atoms on top, for another dose to remove, so a real film may be less pure, or that solid."}}